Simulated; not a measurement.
{"title": "Oxidant's insertion, on α-cristobalite SiO₂(101) with 4.9 single silanols per nm²: first Hf(MeCp)₂Me(OMe) binds at O–H and loses Me as CH₄; and in this step O₃ adds across a C–C bond of the grafted group's MeCp", "sort": "oxidant's insertion", "process": "Steps of this sort occur in a co-reactant's half-cycle of atomic layer deposition. These molecules and this surface are one of many combinations that were calculated for comparison, and need not be a working process.", "equation": "O–Hf(MeCp)₂(OMe)* + O₃ → O–Hf(MeCp)(OMe)(MeCpO₃)*", "notation": "A star marks what is bound to the surface. The atoms before a grafted atom count the surface's hydrogens that its ligands have taken, and it may be bonded to more. MeCp is methylcyclopentadienyl, Me is methyl and OMe is methoxo.", "surface": "α-cristobalite SiO₂(101) with 4.9 single silanols per nm², carrying the product of O–H* + Hf(MeCp)₂Me(OMe) → O–Hf(MeCp)₂(OMe)* + CH₄. Its Hf atom is bonded to one O of the face's own", "molecules": ["Hf(MeCp)₂Me(OMe), methoxo(methyl)bis(methylcyclopentadienyl)hafnium", "O₃, ozone"], "series": [{"series": "on α-cristobalite SiO₂(101) with 4.9 single silanols per nm²: first M(MeCp)₂Me(OMe) binds at O–H and loses Me as CH₄; and in this step O₃ adds across a C–C bond of the grafted group's MeCp", "what_changes": "the central atom M", "here": "Hf"}], "method": {"slab": "The slab was cut from the bulk crystal, with two sheets of tetrahedra. Its lowest layers are held at the bulk's places, and their cut bonds are capped with H. Its top was annealed with the learned potential PET-MAD-S 1.6, and r²SCAN+rVV10 then chose among several forms. The cell has r²SCAN+rVV10's own lattice constants. For this record DFT relaxed all but the 40 held atoms of the slab's 143 (HfSi₃₂C₁₃H₃₂O₆₅), in a periodic cell of 12.86 by 12.86 Å at 99° (1.63 nm²) that is 27.5 Å high.", "dft": "Plane-wave PAW DFT in our DFT code, with a cutoff of 540 eV (around which the plane waves fade out), the Γ point alone, Gaussian smearing of 0.01 eV and a dipole correction. Each gas is one molecule in a box, at the same cutoff. Structures were converged on r²SCAN+rVV10's own forces, to 0.03 eV/Å unless a doubt says otherwise, by our optimiser, in which a learned potential only chooses the next point. Each energy is then a single point with a search for lower electronic states, magnetic ones included. The values in HSE06-D3(BJ), rev-vdW-DF2 and RPBE are such single points on r²SCAN+rVV10's structures, and not those methods' own minima or saddles. RPBE has no dispersion term, so can put a state that dispersion binds, as it does a large adsorbed molecule, far too high.", "search": "Paths were searched with the potential PET-MAD (PET-MAD-S 1.6, learned from r²SCAN without spin), with D3(BJ) added. From 5 choices of reacting atoms it relaxed 251 poses with the bonds half made, tried to climb from 37 of them to saddles, and drove the bonds from 20 other starts, and found 13 paths, repeats included. A second learned potential made 146 further searches for saddles and relaxed 200 poses of the adsorbed gas. The path that is given began as the second potential's proposal. 5 of the lowest paths were then tried in DFT. The record gives one that runs downhill from the gas if there is one, and otherwise the lowest, preferring those without side reactions. Each saddle has a negative curvature in DFT, and was followed down on both sides. A lower path, or another reaction altogether, may exist. Any barrier between the gas and the path's start wasn't searched for in DFT.", "clusters": "A value “on a cluster” is the slab's in HSE06-D3(BJ), plus the named method's less HSE06-D3(BJ)'s on C10H12HfO5, which is cut from each structure around the reacting atoms, with H on its 4 cut bonds. A gas is its own cluster. Those runs are our DFT code's, all-electron and scalar-relativistic, with the functionals in x2c-TZVPPall with added diffuse functions, and with no counterpoise correction. Whatever the cluster leaves out, such as most of a molecule's binding by dispersion, stays the hybrid's.", "zero_point_terms": "They are harmonic, from the vibrations of 12 atoms at and around the reacting bonds, with all the others held. Each is for r²SCAN+rVV10's own states, and needn't suit a method whose value is between others."}, "known_errors": ["This sort of step hasn't been checked against measurements. Where 17 of our saddles' energies from the gas were set against experiments, mostly for small molecules on silicon and metals, r²SCAN+rVV10 was off by 0.38 eV on average (70% of their mean size), and too low in 16. On the same structures the error was 0.30 eV (55%) in rev-vdW-DF2, 0.28 eV (51%) in RPBE.", "In 97 random steps of this kind, searched with one potential, a second search with twice the tries found a path more than 0.1 eV lower, or one with no barrier, in 16, where barriers averaged 0.9 eV. Three slower ones hadn't ended, and neither search can find a mechanism that wasn't among its routes.", "On our structures, mostly of non-metals, VASP's single points repeated 133 of r²SCAN+rVV10's barriers to 0.008 eV on average (1% of their mean size), and 159 reaction energies to 0.012 eV (1%). A finer k-mesh moved such values by under 0.01 eV on average (under 1%), and by 0.17 eV at most.", "Energies are electronic ones, extrapolated to no smearing, with no zero-point, thermal or entropy terms and no spin–orbit coupling. They hold for this slab and coverage, and the slab's size wasn't varied for this case."], "doubts": ["Ozone is partly a diradical, which one determinant describes poorly, so its barriers are less sure than the others'.", "Some of these results are doubtful; see the notes after them."], "reacting_bonds": {"site_and_mechanism": "across two of the ring's carbons", "bonds_to_form": ["C117–O144", "C118–O146"], "bonds_free_to_break_or_stay": ["Hf112–C117", "Hf112–C118"]}, "outcome": "Two saddles were found on the path.", "values": [{"quantity": "barrier", "definition": "The energy of saddle 2 less that of intermediate 1. It's the path's largest rise from a minimum to a later saddle. In RPBE, another of the path's saddles or minima gives a larger value, which is the one given.", "eV": {"r²SCAN+rVV10": 0.1, "HSE06-D3(BJ)": 0.09, "rev-vdW-DF2": 0.11, "RPBE": 0.24, "ωB97M-V on a cluster": -0.09}, "agreement": "The slab's 3 methods with dispersion span 0.02 eV. ωB97M-V on a cluster has the opposite sign to r²SCAN+rVV10.", "zero_point_term_to_add_eV": {"r²SCAN+rVV10": 0.0}}, {"quantity": "saddle's energy from the gas", "definition": "The energy of saddle 1 less that of the reactants apart. It's negative where the saddle lies below the gas's level. In rev-vdW-DF2 and RPBE, another of the path's saddles or minima gives a larger value, which is the one given.", "eV": {"r²SCAN+rVV10": -0.62, "HSE06-D3(BJ)": -0.17, "rev-vdW-DF2": -0.58, "RPBE": 0.02, "ωB97M-V on a cluster": null}, "agreement": "The slab's 3 methods with dispersion agree on the sign, and span 0.45 eV, or 73% of r²SCAN+rVV10's value.", "zero_point_term_to_add_eV": {"r²SCAN+rVV10": 0.05}}, {"quantity": "reverse barrier", "definition": "The energy of saddle 1 less that of the path's end. It's the largest such rise on the way back from the path's end. In rev-vdW-DF2 and RPBE, another of the path's saddles or minima gives a larger value, which is the one given.", "eV": {"r²SCAN+rVV10": 0.43, "HSE06-D3(BJ)": 0.87, "rev-vdW-DF2": 0.3, "RPBE": 0.36, "ωB97M-V on a cluster": null}, "agreement": "The slab's 3 methods with dispersion span 0.57 eV, or 133% of r²SCAN+rVV10's value.", "zero_point_term_to_add_eV": {"r²SCAN+rVV10": -0.06}}, {"quantity": "largest rise", "definition": "Each method's own largest rise from one state to a later one, between the reactants and the products, among the states that it calculated. In r²SCAN+rVV10 it's from intermediate 1 to saddle 2.", "eV": {"r²SCAN+rVV10": 0.1, "HSE06-D3(BJ)": 0.09, "rev-vdW-DF2": 0.11, "RPBE": 0.24, "ωB97M-V on a cluster": 0.0}, "agreement": "The slab's 3 methods with dispersion span 0.02 eV.", "zero_point_term_to_add_eV": {"r²SCAN+rVV10": 0.0}}, {"quantity": "adsorption energy", "definition": "The energy of the path's start less that of the reactants apart. It's negative where the gas binds. Only places near the reacting sites were searched.", "eV": {"r²SCAN+rVV10": -0.65, "HSE06-D3(BJ)": -0.21, "rev-vdW-DF2": -0.64, "RPBE": -0.22, "ωB97M-V on a cluster": null}, "agreement": "The slab's 3 methods with dispersion agree on the sign, and span 0.44 eV, or 68% of r²SCAN+rVV10's value. RPBE, without dispersion, has the same sign as r²SCAN+rVV10.", "zero_point_term_to_add_eV": {"r²SCAN+rVV10": 0.04}}, {"quantity": "reaction energy", "definition": "The energy of the path's end less that of the reactants apart. It's negative where the step releases energy. The product is the minimum in which this path ends, and may not be the lowest.", "eV": {"r²SCAN+rVV10": -1.06, "HSE06-D3(BJ)": -1.04, "rev-vdW-DF2": -0.88, "RPBE": -0.34, "ωB97M-V on a cluster": null}, "agreement": "The slab's 3 methods with dispersion agree on the sign, and span 0.18 eV, or 17% of r²SCAN+rVV10's value. RPBE, without dispersion, has the same sign as r²SCAN+rVV10.", "zero_point_term_to_add_eV": {"r²SCAN+rVV10": 0.11}}, {"quantity": "reaction energy to the lowest product found", "definition": "The same equation's energy, to the lowest product of a separate search over sites and conformers, which a learned potential proposed and DFT relaxed. No path to that product was calculated. This case's series take this value. Its route or site, before it relaxed: across two of the ring's carbons. In it C114 is bonded to O144, C113, C115 and C116; C116 is bonded to H123, O146, C117 and C114; O144 is bonded to O145 and C114; O146 is bonded to C116 and O145.", "eV": {"r²SCAN+rVV10": -1.47, "HSE06-D3(BJ)": -1.45, "rev-vdW-DF2": -1.23, "RPBE": -0.49}, "agreement": "The slab's 3 methods with dispersion agree on the sign, and span 0.24 eV, or 16% of r²SCAN+rVV10's value. RPBE, without dispersion, has the same sign as r²SCAN+rVV10."}], "rate_constants": {"about": "log₁₀ of rates in s⁻¹ over one saddle at one site, by harmonic transition-state theory. Each takes its method's energies, and r²SCAN+rVV10's quantum vibrations of the atoms that the zero-point terms cover, with those under 50 cm⁻¹ raised to that. The spread is that of the methods with dispersion. It isn't the whole error, since tunnelling, other paths, anharmonic motion and the other atoms' entropy are left out. None is given where a barrier is too low for the theory, or from a molecule that the method binds by under 3kT. They haven't been checked against measurements, and aren't rates of growth or etching.", "tables": [{"of": "From the gas over saddle 1. It's for a free site and an ideal gas at 1 Torr, and holds while adsorbed molecules mostly desorb again. None is given where they would mostly fill the site. In rev-vdW-DF2 and RPBE another saddle or minimum gives a larger rise, so there the step is probably slower.", "rates": [{"celsius": 100, "log10_per_second": {"r²SCAN+rVV10": null, "HSE06-D3(BJ)": 2.1, "rev-vdW-DF2": null, "RPBE": 1.0}}, {"celsius": 200, "log10_per_second": {"r²SCAN+rVV10": null, "HSE06-D3(BJ)": 1.8, "rev-vdW-DF2": null, "RPBE": 0.9}}, {"celsius": 300, "log10_per_second": {"r²SCAN+rVV10": null, "HSE06-D3(BJ)": 1.7, "rev-vdW-DF2": null, "RPBE": 0.9}}, {"celsius": 400, "log10_per_second": {"r²SCAN+rVV10": null, "HSE06-D3(BJ)": 1.6, "rev-vdW-DF2": null, "RPBE": 0.9}}]}, {"of": "From intermediate 1 over saddle 2. The molecule can desorb instead, so this doesn't rank gases by how readily they react. In RPBE another saddle or minimum gives a larger rise, so there the step is probably slower.", "rates": [{"celsius": 100, "log10_per_second": {"r²SCAN+rVV10": 11.4, "HSE06-D3(BJ)": 11.4, "rev-vdW-DF2": 11.1, "RPBE": null, "ωB97M-V on a cluster": null}}, {"celsius": 200, "log10_per_second": {"r²SCAN+rVV10": 11.6, "HSE06-D3(BJ)": 11.7, "rev-vdW-DF2": 11.4, "RPBE": null, "ωB97M-V on a cluster": null}}, {"celsius": 300, "log10_per_second": {"r²SCAN+rVV10": 11.8, "HSE06-D3(BJ)": 11.9, "rev-vdW-DF2": 11.7, "RPBE": null, "ωB97M-V on a cluster": null}}, {"celsius": 400, "log10_per_second": {"r²SCAN+rVV10": 11.9, "HSE06-D3(BJ)": 12.0, "rev-vdW-DF2": 11.8, "RPBE": null, "ωB97M-V on a cluster": null}}]}, {"of": "Backwards from the path's end over saddle 1. In rev-vdW-DF2 and RPBE another saddle or minimum gives a larger rise, so there the step is probably slower.", "rates": [{"celsius": 100, "log10_per_second": {"r²SCAN+rVV10": 7.9, "HSE06-D3(BJ)": 2.0, "rev-vdW-DF2": 10.1, "RPBE": 10.3}, "spread_in_decades": 8.1}, {"celsius": 200, "log10_per_second": {"r²SCAN+rVV10": 9.0, "HSE06-D3(BJ)": 4.4, "rev-vdW-DF2": 10.8, "RPBE": 11.0}, "spread_in_decades": 6.4}, {"celsius": 300, "log10_per_second": {"r²SCAN+rVV10": 9.8, "HSE06-D3(BJ)": 6.0, "rev-vdW-DF2": 11.3, "RPBE": 11.4}, "spread_in_decades": 5.3}, {"celsius": 400, "log10_per_second": {"r²SCAN+rVV10": 10.4, "HSE06-D3(BJ)": 7.1, "rev-vdW-DF2": 11.6, "RPBE": 11.8}, "spread_in_decades": 4.5}]}]}, "notes": ["ωB97M-V on a cluster gave no energy for the arriving gas, the path's start and saddle 1. A closed shell or a doublet on the cluster can't stand for the slab's spin."], "states": {"about": "All of these are r²SCAN+rVV10's, unless a key names another method. An atom's number is its place in the cell, and a bonded neighbour is any atom within about 1.3 times the sum of the covalent radii, which at a saddle can be a mere contact. Energies count from the surface before the step, with any arriving gas far away. An imaginary wavenumber is from DFT's curvature along a direction that the optimiser's model gave, so its size is a lower limit. Stiff vibrations are the harmonic ones above 1300 cm⁻¹, of the atoms around the reacting bonds alone. Atoms' moments are Hirshfeld's. A slab's gap and edges are those of the whole thin slab at its k-points, surface states and underside included, so they aren't the material's own. Where a molecule has no bound empty level, its LUMO is a state of its box. The dipole is the whole cell's, and is positive where its positive end is on top.", "in_order": [{"state": "the surface before the step", "is": "a minimum", "lengths_Å": {"Hf112–C117": 2.5, "Hf112–C118": 2.5}, "stiff_vibrations_per_cm": [1351, 1415, 1451, 3202, 3205, 3224, 3242], "bonded_neighbours_Å": {"Hf112": "O105 1.99, O140 2.03, 10 C at 2.49 to 2.60", "C117": "H124 1.08, C118 1.41, C116 1.42, Hf112 2.50", "C118": "H125 1.08, C117 1.41, C113 1.42, Hf112 2.50"}, "bader_charges_e": {"Hf112": 2.39, "C117": -0.16, "C118": -0.16}, "gap_eV": {"r²SCAN+rVV10": 4.05, "HSE06-D3(BJ)": 4.87}, "band_edges_from_the_vacuum_eV": {"r²SCAN+rVV10": {"highest_filled": -5.4, "lowest_empty": -1.35}, "HSE06-D3(BJ)": {"highest_filled": -5.83, "lowest_empty": -0.96}}, "dipole_e_Å": 0.65}, {"state": "the arriving gas", "is": "a molecule of O₃", "bonded_neighbours_Å": {"O144": "O145 1.27", "O146": "O145 1.27"}, "bader_charges_e": {"O144": -0.1, "O146": -0.1}, "moments_muB": {"molecule": 0.0, "O144": 0.34, "O146": -0.34}, "homo_lumo_gap_eV": {"r²SCAN+rVV10": 2.37, "HSE06-D3(BJ)": 4.42}}, {"state": "the path's start", "is": "a minimum", "energy_eV": -0.65, "lengths_Å": {"C117–O144": 3.02, "C118–O146": 2.38, "Hf112–C117": 2.55, "Hf112–C118": 2.62}, "stiff_vibrations_per_cm": [1333, 1405, 1431, 3211, 3216, 3245, 3257], "bonded_neighbours_Å": {"Hf112": "O140 1.92, O105 1.98, 10 C at 2.50 to 2.63", "C117": "H124 1.08, C116 1.40, C118 1.43, Hf112 2.55", "C118": "H125 1.08, C113 1.42, C117 1.43, Hf112 2.62", "O144": "O145 1.36", "O146": "O145 1.27"}, "bader_charges_e": {"Hf112": 2.41, "C117": -0.12, "C118": -0.09, "O144": -0.45, "O146": -0.19, "sum over the atoms from the gas": -0.51}, "moments_muB": {"cell": 0.0, "O145": -0.19, "O146": -0.14}, "gap_eV": {"r²SCAN+rVV10": 0.69, "HSE06-D3(BJ)": 1.15}, "dipole_e_Å": 0.92}, {"state": "saddle 1", "is": "a saddle", "energy_eV": -0.62, "lengths_Å": {"C117–O144": 2.83, "C118–O146": 1.91, "Hf112–C117": 2.6, "Hf112–C118": 2.78}, "angles_deg": {"Hf112–C117–O144": 173, "Hf112–C118–O146": 156}, "imaginary_wavenumber_per_cm": 126, "stiff_vibrations_per_cm": [1321, 1393, 1450, 3211, 3217, 3231, 3277], "bonded_neighbours_Å": {"Hf112": "O140 1.91, O105 1.97, 10 C at 2.49 to 2.78", "C117": "H124 1.08, C116 1.39, C118 1.45, Hf112 2.60", "C118": "H125 1.08, C113 1.45, C117 1.45, Hf112 2.78", "O144": "O145 1.37", "O146": "O145 1.31"}, "bader_charges_e": {"Hf112": 2.41, "C117": -0.11, "C118": 0.03, "O144": -0.49, "O146": -0.23, "sum over the atoms from the gas": -0.65}, "gap_eV": {"r²SCAN+rVV10": 1.37, "HSE06-D3(BJ)": 1.77}, "dipole_e_Å": 0.95}, {"state": "intermediate 1", "is": "a minimum", "energy_eV": -0.77, "lengths_Å": {"C117–O144": 2.61, "C118–O146": 1.48, "Hf112–C117": 2.74, "Hf112–C118": 3.12}, "stiff_vibrations_per_cm": [1365, 1485, 3120, 3195, 3209, 3273], "bonded_neighbours_Å": {"Hf112": "O140 1.89, O105 1.96, 9 C at 2.47 to 2.79", "C117": "H124 1.08, C116 1.37, C118 1.51, Hf112 2.74", "C118": "H125 1.09, O146 1.48, C113 1.50, C117 1.51", "O144": "O145 1.39", "O146": "O145 1.44, C118 1.48"}, "bader_charges_e": {"Hf112": 2.41, "C117": -0.09, "C118": 0.4, "O144": -0.55, "O146": -0.46, "sum over the atoms from the gas": -1.06}, "gap_eV": {"r²SCAN+rVV10": 1.37, "HSE06-D3(BJ)": 2.2}, "dipole_e_Å": 1.0}, {"state": "saddle 2", "is": "a saddle", "energy_eV": -0.67, "lengths_Å": {"C117–O144": 2.02, "C118–O146": 1.46, "Hf112–C117": 2.86, "Hf112–C118": 3.06}, "angles_deg": {"Hf112–C117–O144": 173, "Hf112–C118–O146": 155}, "imaginary_wavenumber_per_cm": 180, "stiff_vibrations_per_cm": [1311, 1349, 1398, 3099, 3201, 3207, 3222], "bonded_neighbours_Å": {"Hf112": "O140 1.89, O105 1.99, 9 C at 2.48 to 2.86", "C117": "H124 1.08, C116 1.41, C118 1.53, Hf112 2.86", "C118": "H125 1.09, O146 1.46, C113 1.51, C117 1.53", "O144": "O145 1.39", "O146": "O145 1.44, C118 1.46"}, "bader_charges_e": {"Hf112": 2.41, "C117": 0.02, "C118": 0.43, "O144": -0.47, "O146": -0.49, "sum over the atoms from the gas": -1.01}, "gap_eV": {"r²SCAN+rVV10": 2.23, "HSE06-D3(BJ)": 3.07}, "dipole_e_Å": 0.79}, {"state": "the path's end", "is": "a minimum", "energy_eV": -1.06, "lengths_Å": {"C117–O144": 1.46, "C118–O146": 1.45, "Hf112–C117": 3.0, "Hf112–C118": 3.02}, "stiff_vibrations_per_cm": [1328, 1339, 1341, 3039, 3075, 3166, 3208], "bonded_neighbours_Å": {"Hf112": "O140 1.90, O105 2.01, 8 C at 2.40 to 2.66", "C117": "H124 1.09, O144 1.46, C116 1.50, C118 1.57", "C118": "H125 1.09, O146 1.45, C113 1.50, C117 1.57", "O144": "C117 1.46, O145 1.48", "O146": "O145 1.41, C118 1.45"}, "bader_charges_e": {"Hf112": 2.4, "C117": 0.39, "C118": 0.43, "O144": -0.58, "O146": -0.49, "sum over the atoms from the gas": -1.13}, "gap_eV": {"r²SCAN+rVV10": 3.23, "HSE06-D3(BJ)": 4.05}, "dipole_e_Å": 0.6}]}, "structures": {"about": "Positions in Å of the reacting groups and the atoms that hold them, with the vacuum along +z. The slab is periodic in its plane, so two bonded atoms may be printed a cell apart. The minima and saddles are r²SCAN+rVV10's.", "the path's start": "Hf112 4.64 12.36 16.18; C113 5.26 14.45 17.58; C116 5.27 14.67 15.29; C117 6.47 14.06 15.65; C118 6.50 13.96 17.08; H124 7.24 13.71 14.98; H125 7.29 13.51 17.67; O144 8.74 15.96 15.09; O145 8.89 15.83 16.43; O146 7.80 15.95 17.08", "saddle 1": "Hf112 4.75 12.46 16.17; C113 5.45 14.63 17.48; C116 5.35 14.74 15.19; C117 6.58 14.17 15.50; C118 6.73 14.23 16.94; H124 7.32 13.80 14.81; H125 7.48 13.69 17.50; O144 8.73 15.97 15.08; O145 8.82 15.82 16.45; O146 7.66 15.91 17.03", "saddle 2": "Hf112 4.88 12.50 16.18; C113 5.69 14.62 17.45; C116 5.69 14.68 15.15; C117 7.00 14.29 15.48; C118 7.12 14.42 17.00; H124 7.61 13.62 14.89; H125 7.72 13.65 17.49; O144 8.40 15.71 15.15; O145 8.90 15.75 16.44; O146 7.72 15.72 17.28", "the path's end": "Hf112 4.62 12.31 16.25; C113 5.39 14.20 17.53; C116 5.46 14.63 15.26; C117 6.86 14.20 15.60; C118 6.84 14.13 17.16; H124 7.23 13.29 15.11; H125 7.45 13.33 17.58; O144 7.82 15.26 15.29; O145 8.54 15.45 16.57; O146 7.48 15.39 17.50"}, "notes_on_the_results": {"doubts": ["In the adsorbed state ozone has already taken about 0.5 of an electron, and the surface has a moment, so the gas has begun to react."]}, "run_times": ["search for the lowest product with the learned potential PET-MAD and D3(BJ), 2 runs (146 to 148 atoms): 921 to 984 s each on 16 vCPUs (AMD EPYC).", "first guesses at the step's saddles with the learned potential PET-MAD and D3(BJ), 2 runs (146 to 148 atoms): 417 to 516 s each on 16 vCPUs (AMD EPYC, Intel Xeon).", "relaxations with a learned potential, and not DFT, 3 runs (143 to 146 atoms): 22 to 79 s each on one shared H100.", "checks of the proposed structures with the learned potential PET-MAD and D3(BJ), 3 runs (146 to 148 atoms): 45 to 740 s each on 8 vCPUs (AMD EPYC).", "r²SCAN+rVV10 relaxation in our DFT code, with the learned potential PET-MAD choosing the steps, 15 runs (112 to 146 atoms): 32 to 504 s each on 16 vCPUs (AMD EPYC, Intel Xeon).", "r²SCAN+rVV10 single point in our DFT code, with a search for lower electronic states, 20 runs (112 to 146 atoms): 43 to 560 s each on 16 vCPUs (AMD EPYC, AMD EPYC 9755, Intel Xeon, Intel Xeon 6975P-C).", "r²SCAN+rVV10 relaxation of a molecule in our DFT code, with the learned potential PET-MAD choosing the steps (36 atoms): 151 s on 16 vCPUs (AMD EPYC).", "r²SCAN+rVV10 single point of a molecule in our DFT code, with a search for lower electronic states (36 atoms): 60 s on 16 vCPUs (AMD EPYC).", "search for the step's paths with the learned potential PET-MAD and D3(BJ) (146 atoms): 6,804 s on 16 vCPUs (AMD EPYC).", "searches for saddles and their ends with a learned potential, and not DFT, 3 runs (146 atoms): 25 to 57 s each on one shared H100.", "turning groups about their bonds, with no energies: 3 s on 4 vCPUs (AMD EPYC).", "r²SCAN+rVV10 relaxation of a molecule in our DFT code, with the learned potential PET-MAD choosing the steps, 2 runs (3 atoms): 18 to 55 s each on 8 vCPUs (AMD EPYC).", "r²SCAN+rVV10 single point of a molecule in our DFT code, with a search for lower electronic states, 2 runs (3 atoms): 31 to 55 s each on 8 vCPUs (AMD EPYC).", "r²SCAN+rVV10 search for saddles and their ends in our DFT code, with the learned potential PET-MAD choosing the steps (146 atoms): 3,801 s on 16 vCPUs (Intel Xeon).", "rev-vdW-DF2 single point in our DFT code, with a search for lower electronic states, 2 runs (143 to 146 atoms): 66 to 115 s each on 16 vCPUs (AMD EPYC, Intel Xeon).", "RPBE single point in our DFT code, with a search for lower electronic states, 2 runs (143 to 146 atoms): 51 to 59 s each on 16 vCPUs (AMD EPYC).", "HSE06-D3(BJ) single point in our DFT code, with a search for lower electronic states (146 atoms): 311 s on 16 vCPUs (Intel Xeon).", "ωB97M-V single point in our DFT code, with a search for lower electronic states (146 atoms): 849 s on 16 vCPUs (AMD EPYC).", "rev-vdW-DF2 single point of a molecule in our DFT code, with a search for lower electronic states (3 atoms): 19 s on 8 vCPUs (AMD EPYC).", "RPBE single point of a molecule in our DFT code, with a search for lower electronic states (3 atoms): 10 s on 8 vCPUs (AMD EPYC).", "HSE06-D3(BJ) single point of a molecule in our DFT code, with a search for lower electronic states (3 atoms): 12 s on 8 vCPUs (AMD EPYC).", "HSE06-D3(BJ) single point in our DFT code, with a search for lower electronic states (143 atoms): 16 s on one H200.", "rev-vdW-DF2 single points on 5 structures in our DFT code, with a search for lower electronic states (146 atoms): 294 s on 16 vCPUs (AMD EPYC).", "RPBE single points on 5 structures in our DFT code, with a search for lower electronic states (146 atoms): 681 s on 16 vCPUs (Intel Xeon).", "HSE06-D3(BJ) single points on 5 structures in our DFT code, with a search for lower electronic states (146 atoms): 5,349 s on 16 vCPUs (Intel Xeon).", "r²SCAN+rVV10 force constants by finite differences in our DFT code, 6 runs (143 to 146 atoms): 657 to 3,778 s each on 16 vCPUs (AMD EPYC, Intel Xeon).", "r²SCAN+rVV10 force constants by finite differences in our DFT code (3 atoms): 103 s on 8 vCPUs (AMD EPYC).", "single points of a molecule or a capped cluster in HSE06-D3(BJ), ωB97M-V, r²SCAN+rVV10, in a triple-zeta basis, in our DFT code, 4 runs (25 to 28 atoms): 122 to 138 s each on 8 vCPUs (Intel Xeon)."]}